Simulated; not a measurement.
{"formula": "BaSi(PO4)2", "space_group": "C2/m", "property": "point defect", "of": {"defect": "interstitial H"}, "method": {"name": "HSE06 supercell at one k-point, with the atoms held where r²SCAN left them after a search in PBEsol, and corrected for its size", "program": "VASP 6.6.1, with our DFT code for the band gap and the permittivities, and pydefect 0.10.1 for the correction", "known_error": "Hydrogen's levels were 0.09 eV from measured ones on average in eight semiconductors, though in wide gaps it came out deep where a shallow state is also seen."}, "notes": ["Charges from +1 to −1 were calculated, in a supercell of 96 atoms whose images lie 10.5 Å apart. There, at one mean-value k-point, away from Γ, VASP relaxed eleven defect structures with PBEsol, and then, with r²SCAN, the best at each charge that the defect held. A relaxation stops, often at its first step in the second functional, once it is predicted to gain under 4 meV more in the first or 8 meV in the second, and that gain is counted. One that runs out of steps may have up to 50 meV left. The size correction (after Kumagai and Oba) uses a static permittivity of 7.1 to 9.3 by axis.", "Only its likeliest places were calculated, so a lower one may have been missed. Only the nearest neighbours are listed, so longer bonds may be left out.", "The remaining notes are on the crystal's structure and ground state.", "The gap in r²SCAN is typically 20 to 30% too narrow, by our tests."], "caution": "Some of these results are doubtful; see the notes after them.", "structure": {"cell": {"a": 7.902, "b": 4.974, "c": 7.658, "beta": 94.73}, "sites": [["Ba", "2a", 0, 0, 0], ["Si", "2c", 0, 0, 0.5], ["P", "4i", 0.3658, 0, 0.6909], ["O", "4i", 0.2171, 0, 0.5524], ["O", "4i", 0.3203, 0, 0.8793], ["O", "8j", 0.0233, 0.2478, 0.3348]], "relaxed_in": "r²SCAN", "starting_structure": "a calculated one from the Open Quantum Materials Database"}, "values": {"host_band_gap_eV": 7.39, "stable_charges": [1, -1], "transition_levels": [{"charges": "+1/-1", "above_valence_band_eV": 4.51, "below_conduction_band_eV": 2.88}]}, "ground_state": {"method": "r²SCAN", "program": "our DFT code", "energy_above_hull_meV_per_atom": 0, "magnetic_order": "none"}, "notes_on_the_results": {"notes": ["VASP then ran HSE06 on three of the defect's structures and on the perfect cell, with the atoms held. Those are the states that were stable in r²SCAN or might become so, and the hybrid hasn't tested any other charge. The valence-band top is the perfect cell's highest level, moved by r²SCAN's step from its k-point to the true top, and the gap of 7.4 eV is HSE06's by our DFT code.", "As the Fermi level rises through the gap, the defect's charge goes from +1 to −1. (+1/−1) lies 4.51 eV above the valence-band top and 2.88 eV below the conduction-band bottom. It takes more than one electron at once (negative U), and there the charge 0 lies 0.47 eV higher.", "Counting from the valence-band top, the study from r²SCAN's energies, in the same gap, has (+1/−1) at 4.45 eV.", "At a charge of +1, it has 2 O at 1.18 to 1.22 Å. At a charge of −1, it has 1 P at 1.48 Å.", "HSE06 often makes so wide a gap too narrow, by a few tenths of an eV or, in the widest, by over 2 eV, so levels may lie further from one edge or both than is given, and one just inside the true gap may be missed."]}, "run_times": {"this_property": ["Our DFT code, r²SCAN single point (12 atoms, 64 k-points): 7 s on 4 vCPUs (AMD EPYC).", "Our DFT code, HSE06 single point with band energies (12 atoms, 36 k-points, bands at 2 k-points): 30 s on 16 vCPUs (AMD EPYC).", "Our DFT code, r²SCAN single point with band energies (12 atoms, 147 k-points, bands at 4 k-points): 12 s on 4 vCPUs (AMD EPYC).", "Our DFT code, r²SCAN DFPT Γ-point phonons, permittivity and Born charges with their ground state (12 atoms, 64 k-points, further k-points of its own for the field's response): 18 s on 16 vCPUs (AMD EPYC).", "pydefect, finite-size charge corrections, 13 runs: 2 to 3 s each on 4 vCPUs (AMD EPYC), summing to 35 s.", "Its runs, timed or not, include those on the perfect crystal, and the semilocal search for the defect's structures."]}}